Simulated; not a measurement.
{"formula": "Cs3LaCe2Te6", "space_group": "C2/m", "property": "band gap", "method": {"name": "HSE06, without phonons or spin–orbit coupling", "program": "dft", "known_error": "We have no test on such magnets, and in our tests on 44 magnetic insulators of 3d metals HSE06 missed the measured gap by 0.7 eV on average."}, "notes": ["Spin–orbit coupling, which is left out, splits a partly filled f shell, and may change this gap markedly.", "Coordinates of k are in the reciprocal axes of the conventional cell.", "The remaining notes are on the crystal's structure and ground state.", "r²SCAN leaves the 4f electron of trivalent Ce at the Fermi level, which can make an insulator a metal. A partly filled 4f shell has several states in r²SCAN, and a calculation can end in one that is up to 0.1 eV per atom above the lowest.", "r²SCAN+rVV10 can choose the wrong magnetic order, or give one to a crystal that really has none."], "structure": {"cell": {"a": 8.144, "b": 14.105, "c": 9.256, "beta": 107.05}, "sites": [["Cs", "2a", 0, 0, 0], ["Cs", "4g", 0, 0.3341, 0], ["La", "2d", 0, 0.5, 0.5], ["Ce", "4h", 0, 0.1667, 0.5], ["Te", "4i", 0.2301, 0, 0.6972], ["Te", "8j", 0.2337, 0.3322, 0.6975]], "relaxed_in": "r²SCAN+rVV10", "starting_structure": "a calculated one from the Alexandria database"}, "values": {"band_gap_eV": 2.22, "gap_type": "indirect", "valence_top_at": "Γ", "conduction_bottom_at": "zone-boundary point k = (0.5, 0.5, −0.5)", "least_direct_gap_eV": 2.59, "least_direct_gap_at": "zone-boundary point k = (0, 1, 0)", "band_gap_with_spin_orbit_eV": null}, "ground_state": {"method": "r²SCAN+rVV10", "program": "dft", "energy_above_hull_meV_per_atom": 0, "band_gap_eV": 1.07, "band_gap_with_spin_orbit_eV": 1.0, "magnetic_order": "antiferromagnetic"}, "notes_on_the_results": {"notes": ["HSE06 with spin–orbit coupling isn't set up here for magnets. The change that the coupling makes in r²SCAN+rVV10 would leave a gap of 2.16 eV, but what it does to this partly filled shell there needn't hold in HSE06."]}, "run_times": {"this_property": ["HSE06 single point with band energies (12 atoms, 18 k-points, bands at 7 k-points, spin-polarised): 14 min on 16 vCPUs (Intel Xeon)."]}}